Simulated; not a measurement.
{"formula": "MnFeNiSi", "space_group": "F-43m", "property": "magnetic ground state among collinear orders", "method": {"name": "r²SCAN", "program": "dft", "known_error": "On metals of V to Ni other than oxides and halides in our tests, it told rightly whether a magnet has a net moment or is an antiferromagnet in 82 of 96, made strong magnets' net moments 14% too large on average, and gave moments to 13 of 22 that have no magnetic order. Its competing phases and elements may have used any of our builds. Put on one zero, their energies agreed within 0.13 meV per atom in nine of ten, but about one magnetic run in fifty ended in another state."}, "notes": ["The moments are spins alone, and a site's is that within a sphere whose radius is about 0.4 of its atom's shortest bond.", "The polarisation is averaged over about 0.1 eV.", "r²SCAN puts the magnetic metals Cr, Fe and Co too low in energy beside many of their compounds, so one that has been made can seem unstable, most of all where that element is among its competing phases.", "r²SCAN can give a metal moments that are too large, or that the real one lacks, and can choose the wrong order."], "caution": "Some of these results are doubtful; see the notes after them.", "values": {"magnetic_order": "ferromagnetic", "kind_of_order_is_decided_in_this_method": true, "net_moment_μB_per_formula_unit": 5.0, "magnetisation_T": 1.31, "site_moments_μB": {"Mn": 3.19, "Fe": 1.26, "Ni": 0.64, "Si": -0.04}, "spin_polarisation_at_fermi_level_percent": 100, "whole_band_gap_of_the_insulating_spin_eV": 0.72, "list_of_orders": [{"order": "parallel spins", "energy_meV_per_magnetic_atom": 0}, {"order": "spins opposed in 1/4 of the Fe–Mn pairs at 2.44 Å, none of the Mn–Mn pairs at 3.98 Å and half of the Fe–Fe pairs at 3.98 Å (1.5 to 2.0 μB on Fe)", "energy_meV_per_magnetic_atom": 32}, {"order": "spins opposed in 1/4 of the Fe–Mn pairs at 2.44 Å, half of the Mn–Mn pairs at 3.98 Å and none of the Fe–Fe pairs at 3.98 Å (1.5 μB on Fe)", "energy_meV_per_magnetic_atom": 62}, {"order": "Fe opposed to Mn (spins opposed in all of the Fe–Mn pairs at 2.44 Å, none of the Mn–Mn pairs at 3.98 Å and none of the Fe–Fe pairs at 3.98 Å) (2.0 μB on Fe)", "energy_meV_per_magnetic_atom": 172}]}, "structure": {"cell": {"a": 5.629}, "sites": [["Mn", "4a", 0, 0, 0], ["Fe", "4c", 0.25, 0.25, 0.25], ["Ni", "4d", 0.75, 0.75, 0.75], ["Si", "4b", 0.5, 0.5, 0.5]], "relaxed_in": "r²SCAN", "starting_structure": "a calculated one from the Open Quantum Materials Database"}, "ground_state": {"method": "r²SCAN", "program": "dft", "energy_above_hull_meV_per_atom": 44}, "notes_on_the_results": {"notes": ["By their coarse meshes of k-points, the list's energies can be several meV off.", "This is the lowest state found from 15 collinear starts. The list's distances and energies, per Mn or Fe or Ni atom, are from rougher runs with fewer k-points, on the structure relaxed from parallel spins. With the two compared states relaxed and with the full k-points, the best other state of short period (spins opposed in half of the Fe–Mn pairs at 2.44 Å, 2/3 of Mn–Mn at 3.98 Å and 2/3 of Fe–Fe at 3.98 Å) lies 78 meV per Mn or Fe or Ni atom higher. An order that turns over less often, as with two layers up and two down, or unevenly, as with one spin in four, lies closer to parallel spins, at +29 meV per Mn or Fe or Ni atom with the full k-points, but isn't counted as the best other state. At least one more order whose period is longer than the shortest in its direction lies closer too, and isn't counted either. The list leaves out further states, from +85 up.", "It is a half-metal, with its gap in the minority spin."]}}